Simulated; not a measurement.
{"formula": "HfTi2Pt4Sb4", "space_group": "I-42m", "property": "Seebeck coefficient against doping and temperature", "of": {"carriers": "electrons"}, "method": {"name": "Boltzmann equation at a constant relaxation time, on r²SCAN's bands with spin–orbit coupling", "program": "The DFT code and BoltzTraP2 26.3.1", "known_error": "In our tests on 18 doped crystals with gaps under 1 eV in r²SCAN, it missed 76 measured coefficients by 24 μV/K in the median, and nine in ten by under 100."}, "notes": ["BoltzTraP2 interpolated the bands from 151 k-points that symmetry leaves distinct, and misses further points near the edges by about 2 meV.", "In an intermetallic compound of a transition metal, HSE06 can make the gap far too wide.", "Each mass is that of one parabolic band with as many electrons and the same conductivity or Seebeck coefficient. Those are of the electrons alone, and count the undoped crystal's own among them.", "The values without an axis are for grains of all orientations side by side.", "While one sign of carrier conducts, the coefficient depends on how the relaxation time changes with energy, and not on its length. The second set of values has scattering in proportion to the density of states, which in doped crystals missed measurements by more, nearly always falling short, and sometimes had the wrong sign.", "Doping only moves the Fermi level in the static crystal's bands, which is crude at 10²¹ per cm³. Phonon drag and polarons are left out, and whether the crystal can be so doped or so heated isn't calculated.", "The remaining notes are on the crystal's structure and ground state.", "With spin–orbit coupling a gap in r²SCAN is usually too narrow, so it needn't be nearer the real one than the gap without."], "caution": "Some of these results are doubtful; see the notes after them.", "structure": {"cell": {"a": 6.268, "c": 12.271}, "sites": [["Hf", "2a", 0, 0, 0], ["Ti", "4d", 0, 0.5, 0.25], ["Pt", "8i", 0.2362, 0.2362, 0.1336], ["Sb", "4c", 0, 0.5, 0], ["Sb", "4e", 0, 0, 0.2663]], "relaxed_in": "r²SCAN", "starting_structure": "a calculated one from the Open Quantum Materials Database"}, "values": {"net_doping_per_cm3": [1e+18, 1e+19, 1e+20, 1e+21], "seebeck_coefficient_microvolt_per_K": {"300 K": [-534, -339, -168, -70], "600 K": [-661, -465, -276, -124], "900 K": [-196, -512, -343, -168]}, "seebeck_coefficient_with_scattering_by_density_of_states_microvolt_per_K": {"300 K": [-454, -260, -93, -18], "600 K": [-562, -366, -179, -41], "900 K": [-280, -424, -244, -76]}, "seebeck_coefficient_by_axis_microvolt_per_K": {"a": {"300 K": [-530, -336, -170, -82], "600 K": [-674, -479, -292, -144], "900 K": [-44, -521, -366, -192]}, "c": {"300 K": [-536, -340, -166, -61], "600 K": [-652, -456, -265, -109], "900 K": [-353, -506, -325, -147]}}, "conductivity_over_relaxation_time_1e18_per_ohm_m_s": {"300 K": [0.024, 0.24, 2.3, 18], "600 K": [0.02, 0.2, 1.9, 16], "900 K": [0.042, 0.15, 1.5, 12]}, "conductivity_over_relaxation_time_by_axis_1e18_per_ohm_m_s": {"a": {"300 K": [0.014, 0.13, 1.2, 11], "600 K": [0.012, 0.11, 1.1, 10], "900 K": [0.032, 0.099, 0.94, 8.4]}, "c": {"300 K": [0.046, 0.46, 4.3, 32], "600 K": [0.037, 0.36, 3.5, 26], "900 K": [0.062, 0.27, 2.5, 20]}}, "undoped_seebeck_coefficient_microvolt_per_K": {"600 K": 24, "900 K": 41}, "undoped_seebeck_coefficient_with_scattering_by_density_of_states_microvolt_per_K": {"600 K": -200, "900 K": -106}, "undoped_seebeck_coefficient_by_axis_microvolt_per_K": {"a": {"600 K": 297, "900 K": 201}, "c": {"600 K": -294, "900 K": -160}}, "undoped_conductivity_over_relaxation_time_1e18_per_ohm_m_s": {"600 K": 0.0011, "900 K": 0.04}, "undoped_conductivity_over_relaxation_time_by_axis_1e18_per_ohm_m_s": {"a": {"600 K": 0.00086, "900 K": 0.033}, "c": {"600 K": 0.0015, "900 K": 0.053}}, "undoped_carriers_of_each_sign_per_cm3": {"600 K": 2.7e+16, "900 K": 1.3e+18}, "fermi_level_above_the_conduction_band_bottom_eV": {"300 K": [-0.09, -0.03, 0.05, 0.19], "600 K": [-0.26, -0.14, -0.01, 0.16], "900 K": [-0.41, -0.28, -0.1, 0.11]}, "conductivity_mass_in_electron_masses": {"300 K": [1.2, 1.2, 1.2, 1.6], "600 K": [1.4, 1.4, 1.5, 1.8], "900 K": [1.9, 1.9, 1.9, 2.3]}, "seebeck_mass_in_electron_masses": {"300 K": [1.4, 1.4, 1.6, 2.4], "600 K": [1.8, 1.9, 1.9, 2.4], "900 K": [2.2, 2.2, 2.2, 2.4]}, "highest_power_factor_over_relaxation_time_1e10_W_per_m_K2_s": {"300 K": 8.8, "600 K": 24, "900 K": 34}, "doping_at_that_power_factor_per_cm3": {"300 K": 9e+20, "600 K": 8e+20, "900 K": 1e+21}, "seebeck_coefficient_at_that_power_factor_microvolt_per_K": {"300 K": -74, "600 K": -135, "900 K": -168}, "with_a_coefficient_of_at_least_100_microvolt_per_K": {"highest_power_factor_over_relaxation_time_1e10_W_per_m_K2_s": {"300 K": 8.3}, "doping_at_that_power_factor_per_cm3": {"300 K": 4e+20}, "seebeck_coefficient_at_that_power_factor_microvolt_per_K": {"300 K": -101}}, "gap_of_these_bands_eV": 0.91}, "ground_state": {"method": "r²SCAN", "program": "dft", "energy_above_hull_meV_per_atom": 8, "magnetic_order": "none"}, "notes_on_the_results": {"notes": ["The undoped crystal's own electrons and holes change the coefficient by 10 μV/K or more up to 10¹⁹ per cm³ at 900 K, and the second set's often at heavier doping and lower temperature too. Those values hang on the gap, and on giving electrons and holes the same relaxation time. HSE06 gives these bands a gap of 1.36 eV.", "The bands have a gap of 0.91 eV, against a gap of 1.03 eV without spin–orbit coupling.", "Within 0.3 eV of their bottom, the conduction bands have minima at the zone-boundary point k = (0, 0, 1) (one valley), at the zone-boundary point k = (0, 0, 1) (one valley, 0.10 eV higher) and at the zone-boundary point k = (0, 0, 1) (one valley, 0.19 eV higher). Here k is in the reciprocal axes of the conventional cell. Valleys with a barrier of under 15 meV between them count as one.", "The undoped values hang on the gap, and the coefficient above all on the assumption that electrons and holes have the same relaxation time. At 600 and 900 K the two sets disagree even in its sign, so the bands alone don't settle it. At 600 K they hold only for a perfect crystal, since a real one's defects can outnumber so few carriers. At 300 K the gap is too wide for the sums to give them.", "The highest power factor is sought among the dopings of 10¹⁷ to 10²¹ per cm³ that give the coefficient the carriers' own sign, and leave the Fermi level within 0.5 eV of the gap. At 900 K it is still rising at one of those limits. At 300 K its coefficient is under 100 μV/K in size, so the carriers' own conduction of heat would leave a poor thermoelectric.", "The remaining notes are on the crystal's structure and ground state.", "Without spin–orbit coupling, a narrow gap in r²SCAN of a compound of Sb, Te, Hg or Tl can be too wide as well as too narrow."]}, "run_times": {"this_property": ["r²SCAN+SOC single point with band energies, 3 runs (11 atoms, 36 k-points): from 29 s (bands at 20 k-points) to 92 s (bands at 105 k-points) on 16 vCPUs (Intel Xeon), summing to 3.4 min.", "BoltzTraP2, band interpolation and Boltzmann transport (11 atoms, 28 bands, 151 irreducible k-points): 6 s on 4 vCPUs (AMD EPYC).", "BoltzTraP2, band interpolation and search for valleys (11 atoms, 28 bands, 151 irreducible k-points): 3 s on 4 vCPUs (AMD EPYC).", "Together these used 54 vCPU-minutes."]}}